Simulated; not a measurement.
{"formula": "La2Rh2Al", "space_group": "C2/c", "property": "plasma frequency and Fermi velocity", "method": {"name": "r²SCAN", "program": "The DFT code and BoltzTraP2 26.3.1", "known_error": "In our tests on 28 metals, its plasma frequencies missed the measured ones by 13% in the median and were mostly too high, most of all in the magnets Fe and FeSn, at 1.7 and 2.6 times the measured."}, "notes": ["BoltzTraP2 interpolated the bands from 2108 irreducible k-points. The sums over the Fermi surface are at 300 K, without spin–orbit coupling. The plasma frequency is Drude's, unscreened. All electrons are taken to have one mean free path λ, which isn't calculated. Correlations that make electrons heavier are left out."], "values": {"plasma_frequency_eV": 2.24, "rms_fermi_velocity_1e5_m_per_s": 3.36, "resistivity_times_mean_free_path_1e-16_ohm_m2": 35.9, "lowest_plasma_frequency_eV": 1.96, "highest_plasma_frequency_eV": 2.5, "resistivity_times_mean_free_path_along_best_axis_1e-16_ohm_m2": 28.9, "resistivity_times_mean_free_path_along_worst_axis_1e-16_ohm_m2": 43.5}, "structure": {"cell": {"a": 10.253, "b": 5.79, "c": 7.784, "beta": 105.48}, "sites": [["La", "8f", 0.1476, 0.1472, 0.1509], ["Rh", "8f", 0.1293, 0.3657, 0.5097], ["Al", "4e", 0, 0.622, 0.25]], "relaxed_in": "r²SCAN", "starting_structure": "a calculated one from the Alexandria database"}, "ground_state": {"method": "r²SCAN", "program": "dft", "energy_above_hull_meV_per_atom": 2, "magnetic_order": "none"}, "notes_on_the_results": {"notes": ["The plasma frequency is 2.50 eV along c, 2.23 normal to the bc plane and 1.96 along b, with a root mean square of 2.24. On their own k-mesh, these sums have 0.38 states per eV and atom at the Fermi level.", "The resistivity times λ is 28.9 × 10⁻¹⁶ Ω m² along c, 38.4 normal to the bc plane and 43.5 along b, with a harmonic mean of 35.9."]}, "run_times": {"this_property": ["r²SCAN single point with band energies, 8 runs (10 atoms, 200 k-points): from 14 s (bands at 93 k-points) to 48 s (bands at 1,054 k-points) on 16 vCPUs (AMD EPYC), summing to 3.6 min.", "BoltzTraP2, band interpolation and Boltzmann transport, 4 runs (10 atoms, 7 bands): from 4 s (93 irreducible k-points) to 23 s (2,108 irreducible k-points) on 4 vCPUs (AMD EPYC), summing to 35 s.", "Together these used 60 vCPU-minutes."]}}